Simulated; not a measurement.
{"step": "Al(CH3CH(CH2)CH3)(CH2CHCH2)* → Al(CH3CH(CH2)CH3)* + CH2CHCH2*", "abbreviations": {"CH3CH(CH2)CH3": "isobutyl, C4H9"}, "face": "Ni₂Al₃(10-11)", "about": "Part of a network of reactions for the thermal atomic layer deposition of Ni2Al3 on itself. The slab was cut from the crystal at rev-vdW-DF2's lattice (a = 4.023, c = 4.895 Å), and is 8.5 Å thick, with its lowest 56% of atoms held and Al outermost. In rev-vdW-DF2 it had the lowest surface energy of 27 endings of 9 low-index faces that aren't polar, each in its smallest cell, at chemical potentials midway between those of the film's equilibria with its two neighbouring solids. In rev-vdW-DF2's tests of this slab with Cl, CO and an adatom, a finer k-mesh than the energies' moved an energy of adsorption by up to 0.01 eV (0.9%), a wider cell (where the site was the same) by 0.01 eV (0.9%), and more held layers by 0.04 eV (2.9%), where the percentages are of those energies' mean size.", "method": "Plane-wave PAW DFT in our DFT code. rev-vdW-DF2 made the structures and vibrations, from starts that learned potentials proposed, and r²SCAN+rVV10, optB88-vdW and RPBE are single points on those structures. optB88-vdW is close kin to rev-vdW-DF2, so their agreement shows little, and RPBE has no dispersion, so it binds large fragments too weakly. A star marks what is adsorbed. Each fragment is alone in its cell on a clean face, where a film that grows is crowded and rough. Energies are electronic, with no zero-point energy unless they say so. The slab is Al60Ni30, with its lowest 50 atoms held, in a cell of 1.21 nm² by 27.5 Å, with a dipole correction. Its k-mesh is 2×2 shifted for structures and 3×3 for energies, which are extrapolated from a Gaussian smearing of 0.2 eV. Each energy had a search for lower electronic states. rev-vdW-DF2's also tested for a magnet, and the other methods have spin only where it found one. Wavenumbers are with the slab held still, so by the reduced mass the stretch of a bond to one of its atoms is too low, by up to about half where that atom is much the lighter. Reactants and products are each at their lowest found, and apart, from runs that aren't among those timed here. Atoms count as bonded within 1.22 times the sum of their covalent radii plus 0.1 Å, and hollows of different stacking aren't told apart.", "search": "The learned potential PET-MAD began 32 scans, and refined the lowest, which it also tried at 24 other places. Another learned potential climbed from 32 copies of the lowest tops. DFT tried 2 of the lowest paths, and a lower one may exist. Moves between sites and conformers are taken to be faster than the step. One calculator jumped between all these structures, which is the likely cause of any warning on its trajectory's energy.", "known_errors": ["Against 15 barriers of small molecules on Ru, Rh, Ir and NiAl, derived from measurements (three are those of functionals that match molecular beams, one of them RPBE), the mean absolute error was 0.41 eV (46% of the mean size) in rev-vdW-DF2, 0.50 (55%) in r²SCAN+rVV10, 0.35 (39%) in optB88-vdW and 0.16 (18%) in RPBE. On average rev-vdW-DF2 put the 7 from the gas 0.56 eV (77%) too low, the 5 splittings on the surface 0.29 eV (31%) too low and the 3 recombinations 0.28 eV (22%) too high. In rev-vdW-DF2, 29 differences between them of over 0.2 eV (0.87 on average) were 58% off, and 86% had the right sign. So rev-vdW-DF2 missed our pass mark (0.2 eV and 25%, with differences under 50% off and 85% right in sign). RPBE met it. Trends between faces are barely tested. No measured case had a halogen, a precursor or a large ligand, or was on Mo or a silicide.", "In all 26 whole reactions that were checked against tabulated enthalpies (of metal halides, carbonyls and RuO₄), all four methods put the way from the gaseous precursor to the film too far uphill, by a mean 1.6 to 1.9 eV a molecule (47% to 57% of the mean size). Their spread doesn't show this error, and how it's shared among the steps is unknown.", "A random 162 steps were searched again on PET-MAD alone, about three times as hard and from another seed. In rev-vdW-DF2 its top was over 0.1 eV lower (about 14% of a typical barrier) in 24, and that much higher in 11. Only 10 of the lower ones were converged saddles that lead to the products, and those were at most 0.5 eV lower.", "As a test of the program alone, VASP made r²SCAN+rVV10 single points on the same structures for 1099 steps of smaller fragments without spin. Its barriers differed from our DFT code's by a mean 0.004 eV (0.6% of their mean size), and by at most 0.03."], "outcome": "The top is a saddle that was converged on DFT's forces, with a negative curvature along its mode. DFT relaxations from its two sides gave the structures before and after it. Those could stop at 0.05 eV/Å, so either may be a shelf and no true minimum.", "top_above_the_reactants_eV": {"rev-vdW-DF2": 0.1, "r²SCAN+rVV10": 0.21, "optB88-vdW": 0.06, "RPBE": 0.02, "range": "0.19 eV, of values near zero (0.15 eV without RPBE)"}, "reaction_energy_eV": {"rev-vdW-DF2": -0.64, "r²SCAN+rVV10": -0.59, "optB88-vdW": -0.69, "RPBE": -0.76, "range": "0.17 eV, 25% of their mean size (0.10 eV without RPBE)", "signs": "agree"}, "rates": {"about": "By transition-state theory, at kT/h over the highest in free energy of the top and the two sides, with no tunnelling, diffusion or count of equivalent paths. Where two fragments meet, a constant is per site, and is to be multiplied by both coverages. The adsorbate's atoms vibrate harmonically on a rigid slab, with imaginary modes and those under 50 cm⁻¹ raised to that, which understates the entropy of what is loosely bound.", "°C": [200, 300, 400], "forward": {"rev-vdW-DF2_zero_point_change_to_the_top_eV": 0.01, "rev-vdW-DF2_prefactor_over_the_top_at_300_°C_per_s": "1.8e+12", "log10_rate_constant_per_s": {"rev-vdW-DF2": [11.1, 11.3, 11.5], "r²SCAN+rVV10": [10.0, 10.4, 10.7], "optB88-vdW": [11.5, 11.6, 11.7], "RPBE": [11.9, 12.0, 12.0], "range": [1.9, 1.6, 1.3], "range_without_RPBE": [1.5, 1.2, 1.0]}}, "backward": {"rev-vdW-DF2_zero_point_change_to_the_top_eV": 0.0, "rev-vdW-DF2_prefactor_over_the_top_at_300_°C_per_s": "1.9e+12", "log10_rate_constant_per_s": {"rev-vdW-DF2": [4.5, 5.9, 6.8], "r²SCAN+rVV10": [3.8, 5.3, 6.4], "optB88-vdW": [4.3, 5.7, 6.7], "RPBE": [4.0, 5.4, 6.4], "range": [0.7, 0.6, 0.4], "range_without_RPBE": [0.7, 0.6, 0.4]}}}, "in_rev-vdW-DF2": {"apart": {"Al(CH3CH(CH2)CH3)(CH2CHCH2)*": "Al to 4 Al; C to 1 Al (×3)", "Al(CH3CH(CH2)CH3)*": "Al to 4 Al", "CH2CHCH2*": "C to 1 Al (×3)"}, "along_the_path": {"before": {"eV_against_the_top_on_the_structures_mesh": -0.06, "parting_Al1–C20_Å": 2.29, "bonded": "Al to 4 Al; C to 1 Al (×3)"}, "top": {"eV_against_the_top_on_the_structures_mesh": 0.0, "parting_Al1–C20_Å": 2.88, "bonded": "Al to 4 Al; C to 1 Al (×3)"}, "after": {"eV_against_the_top_on_the_structures_mesh": 0.0, "parting_Al1–C20_Å": 3.08, "bonded": "Al to 4 Al; C to 1 Al (×3)"}}, "at_the_top": {"bonds_to_the_slab_Å": {"Al1–Al(s)": [2.6, 2.69, 2.71, 2.71], "C15–Al(s)": [2.04], "C18–Al(s)": [2.05], "C20–Al(s)": [2.1]}, "own_bonds_Å": {"Al1–C2": 1.99, "C2–C5": 1.54, "C5–C7": 1.53, "C5–C11": 1.53, "C15–C18": 1.54, "C18–C20": 1.54}, "bader_charge_e": -1.75, "bader_charges_e": {"Al1": 0.86, "C2": -0.66, "C5": 0.09, "C7": 0.02, "C11": 0.03, "C15": -0.63, "C18": -0.55, "C20": -0.63}, "work_function_eV": {"clean": 3.87, "with_it": 4.1}, "largest_move_of_a_slab_atom_Å": 0.48, "wavenumbers_cm-1": "27 35 72 94 107 128 137 166 180 195 209 241 271 346 362 373 381 413 438 507 566 605 619 652 778 796 896 906 925 937 957 986 1022 1041 1045 1090 1138 1139 1149 1182 1211 1297 1305 1344 1357 1362 1369 1386 1429 1436 1447 1451 2863 2874 2889 2895 2901 2909 2927 2935 2943 2947 2967 2986 2991 3001", "structure_Å": "Al1 0.00 0.00 1.90; C2 -0.52 0.05 3.82; H3 -0.79 -0.99 4.07; H4 0.34 0.31 4.47; C5 -1.70 0.99 4.13; H6 -2.53 0.74 3.43; C7 -1.33 2.46 3.91; H8 -0.50 2.75 4.57; H9 -1.01 2.64 2.87; H10 -2.19 3.12 4.12; C11 -2.22 0.77 5.55; H12 -1.44 1.01 6.29; H13 -2.53 -0.28 5.71; H14 -3.09 1.41 5.76; C15 4.12 0.63 2.16; H16 3.51 -0.05 2.79; H17 5.11 0.72 2.64; C18 3.48 2.03 2.04; H19 3.95 2.73 2.75; C20 1.95 2.09 2.22; H21 1.64 1.46 3.06; H22 1.63 3.12 2.48; Al(s) -1.59 1.11 0.03; Al(s) 1.70 -0.87 -0.03; Al(s) 1.13 1.86 0.30; Al(s) -0.99 -1.59 0.11; Al(s) 4.40 -0.14 0.29; Al(s) 3.88 2.69 0.14"}}, "doubts": ["Some of these results are doubtful; see the notes after them."], "notes_on_the_results": {"doubts": ["On a rigid slab the saddle has no imaginary mode, so its lowest one is left out of the rates."]}, "run_times": ["a search for a fragment's poses with the learned potential PET-MAD (112 atoms): 1,382 s on 16 vCPUs (Intel Xeon).", "a search for a step's saddles with the learned potential PET-MAD (112 atoms): 1,195 s on 16 vCPUs (AMD EPYC).", "rev-vdW-DF2 search for a saddle and its ends in our DFT code, with the learned potential PET-MAD choosing the steps, 2 runs (112 atoms): 1,125 to 1,151 s each on 16 vCPUs (AMD EPYC, Intel Xeon).", "rev-vdW-DF2 relaxation of a slab in our DFT code (90 atoms): 31 s on 16 vCPUs (AMD EPYC).", "rev-vdW-DF2 single point on a slab in our DFT code, with a search for lower electronic states, 3 runs (90 to 112 atoms): 22 to 587 s each on 16 vCPUs (AMD EPYC, Intel Xeon).", "r²SCAN+rVV10 single point on a slab in our DFT code, with a search for lower electronic states, 2 runs (90 to 112 atoms): 209 to 339 s each on 16 vCPUs (Intel Xeon).", "optB88-vdW single point on a slab in our DFT code, with a search for lower electronic states, 2 runs (90 to 112 atoms): 54 to 123 s each on 16 vCPUs (AMD EPYC, Intel Xeon).", "RPBE single point on a slab in our DFT code, with a search for lower electronic states, 2 runs (90 to 112 atoms): 141 to 205 s each on 16 vCPUs (Intel Xeon).", "searches for saddles and their ends with a learned potential, and not DFT (112 atoms): 26 s on one shared H100.", "rev-vdW-DF2 force constants of an adsorbate by finite differences in our DFT code, 4 runs (112 atoms): 487 to 1,224 s each on 16 vCPUs (AMD EPYC, Intel Xeon)."]}